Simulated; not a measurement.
{"formula": "Mn2Zn6Al", "space_group": "Fmmm", "property": "altermagnetism and spin splitting", "method": {"name": "r²SCAN", "program": "dft", "known_error": "Its classing of a given order agreed with a second analysis for all 137 antiferromagnets in our tests, so it is as sure as the calculated order and structure."}, "notes": ["In the calculated order, spins are parallel out to 5.35 Å, and opposed in all of the Mn–Mn pairs at 6.02 Å and in 1/4 at 6.07 Å. The real crystal's pattern can be another.", "The remaining notes are on the crystal's structure and ground state.", "r²SCAN can give a metal moments that are too large, or that the real one lacks, and can choose the wrong order."], "structure": {"cell": {"a": 3.823, "b": 11.531, "c": 11.425}, "sites": [["Mn", "8h", 0, 0.3378, 0], ["Zn", "8i", 0, 0, 0.33], ["Zn", "16m", 0, 0.1684, 0.1662], ["Al", "4a", 0, 0, 0]], "relaxed_in": "r²SCAN", "starting_structure": "a calculated one from the Alexandria database"}, "values": {"is_altermagnet": false, "largest_spin_moment_within_a_sphere_μB": 3.48}, "ground_state": {"method": "r²SCAN", "program": "dft", "energy_above_hull_meV_per_atom": 28, "magnetic_order": "antiferromagnetic"}, "notes_on_the_results": {"notes": ["It isn't an altermagnet, since a translation takes one spin's atoms to the other's, which makes the two spins' bands the same at every k-point. None of the orders that were searched is one."]}}